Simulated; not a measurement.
{"material": "amorphous SiO₂/largely crystalline HfO₂ with an oxide layer of 75% Y and 25% Sc", "family": "dipole layers between amorphous silica and largely crystalline hafnia", "design": {"dopant": "Y", "codopant": "Sc", "share": 25}, "added_cations_1e14_per_cm2": {"Sc": 1.81, "Y": 5.44}, "method": "Learned potentials made this structure. NEP89 quenched the two films, and PET-MAD relaxed them, and then, with every mass set to 25 u, melted the middle of the stack at 5000 K, held it at 3200 K for 4.5 ps, cooled it to 1400 K in 9 ps and then to 100 K, and relaxed it. r²SCAN at 500 eV (PAW, Γ point, dipole correction) then relaxed it for up to 12 steps, towards 0.12 eV/Å. Atoms tagged 0 stayed where the potentials put them, and those tagged 2 moved as one body. The undoped stacks' and crystalline oxides' values were calculated beforehand in the DFT code, with the same PAW files. A threshold shift is the vacuum step of a blank, which is the same stack with a layer of HfO₂, less this stack's.", "check_against_measurements": "This method missed its check: for six elements, differences between mean shifts were 0.32 V off, where 0.25 was allowed and predicting no change gives 0.44. That supports a large change's direction, and not its size. The other quantities are unchecked. Measured with Sc alone, in other stacks: −0.05 V for a whole film of its oxide, with fixed charge taken out (Adachi et al., ECS Transactions 11(4), 157, 2007). Measured with Y alone, in other stacks: −0.14 V for 0.1 nm of its oxide, and −0.22 V for 0.7 nm (Zheng et al., IEEE Transactions on Electron Devices, 2022).", "limits": "There is no silicon channel, gate metal or fixed charge, and the layer was put at the interface by hand. The potentials have no explicit long-range electrostatics. PET-MAD's energies favour large dipoles more than r²SCAN's do, so it probably exaggerates differences between layers. The slab's free faces can set its gap. The melt's height is fixed by an assumed volume for each oxide, which the added thickness mostly repeats.", "note": "This is one small glass. Its step scatters from glass to glass by 0.6 to 1.2 V, depending on the layer, so only the mean of many is a prediction. A state's shares are as the DFT code divides it among the atoms, and another division would give other shares.", "zero_of_the_shifts": "The blank only adds HfO₂ to HfO₂, which should shift nothing, yet its vacuum step lies 0.26 ± 0.05 V from that of the stack with no layer, for an unknown cause. So the zero of these shifts is unsure by about that much, and those from the blank were mostly more negative than the measured ones.", "threshold_shift_of_all_cells_V": {"mean": -0.371, "standard_error": 0.071, "cells": 128, "mean_from_the_stack_with_no_layer": -0.106}, "r2SCAN": {"vacuum_step_hafnia_less_silica_eV": -1.222, "slab_gap_eV": 4.085, "highest_filled_state_shares": {"Si": 0.01, "O": 0.93, "Hf": 0.01, "Y": 0.04, "Sc": 0.0}, "lowest_empty_state_shares": {"Si": 0.0, "O": 0.4, "Hf": 0.6, "Y": 0.0, "Sc": 0.0}, "threshold_shift_V": -0.018, "largest_force_left_eV_per_angstrom": 0.092, "dopants": {"Sc": {"effective_coordination_number": 3.92, "oxygen_bond_angstrom": 2.03, "share_of_its_oxygens_on_Si": 0.62, "share_of_its_oxygens_on_Hf": 0.12}, "Y": {"effective_coordination_number": 5.73, "oxygen_bond_angstrom": 2.287, "share_of_its_oxygens_on_Si": 0.46, "share_of_its_oxygens_on_Hf": 0.61}}, "Si_O_Si_bridges": 40, "oxygens_on_one_Si": 16, "O_O_bonds": 0}, "structure_from_the_learned_potentials": {"cell_angstrom": [10.5, 10.5, 29.0], "elements": "Si Si O O O O Si Si O Si Si Si O O Si O O O O O Si Si Si O Si Si O O Si Si O Si O O O O O Si Si O O O O O O O O O O O Si O Si O O O Si O O O Si O O O O O O O O Si Si O O O O O Hf Hf Hf O O O Hf O O O O O Hf O Hf O Hf O O O O Hf O O Hf O Hf Hf Hf O O Hf Hf O Hf O O O O O Hf O O O O O Hf Hf Hf O Hf O Hf O O O O O O Hf O O O O O Hf O Hf O Y Y Y Sc Y Y O O O O O Sc O Y O O O O O", "tags": "11101110100010000010101010011111000100001110011001001010010111100110010111211111121212222121212112221222111211222212111221212112221111222222112111111111111111111111", "positions_angstrom": [[1.577, 1.525, 11.264], [8.132, 1.025, 9.16], [5.679, 4.083, 10.118], [2.651, 1.291, 7.164], [4.844, 6.511, 10.972], [9.292, 0.354, 14.207], [4.808, 4.954, 11.164], [8.625, 1.405, 6.054], [7.546, 4.347, 14.266], [2.862, 2.906, 7.094], [1.826, 6.92, 8.447], [10.411, 3.842, 6.005], [3.325, 4.294, 11.17], [6.499, 3.457, 7.328], [7.624, 4.631, 7.372], [4.256, 3.054, 6.173], [7.015, 5.874, 6.548], [8.949, 10.359, 5.632], [7.094, 9.647, 12.248], [7.37, 8.236, 5.506], [10.405, 10.381, 13.062], [3.783, 0.12, 7.201], [2.341, 4.116, 9.86], [3.461, 9.398, 6.17], [8.363, 9.486, 11.229], [7.291, 8.768, 8.712], [8.755, 1.414, 7.698], [5.94, 4.219, 17.952], [4.746, 4.307, 16.767], [7.296, 3.955, 10.123], [1.261, 9.799, 13.668], [1.125, 4.245, 15.545], [2.096, 7.242, 5.301], [6.136, 8.044, 7.822], [7.091, 1.838, 5.568], [8.363, 4.278, 18.6], [9.135, 4.276, 6.917], [0.604, 6.722, 5.788], [6.324, 7.329, 6.359], [3.176, 3.6, 8.553], [8.251, 2.861, 16.393], [0.25, 1.211, 12.155], [7.655, 2.405, 9.833], [7.843, 4.937, 8.936], [9.776, 2.42, 5.423], [7.704, 8.283, 10.226], [1.819, 8.262, 9.386], [1.421, 3.504, 6.588], [3.222, 7.095, 7.624], [7.805, 4.402, 11.6], [3.409, 7.758, 6.146], [8.639, 8.682, 7.753], [7.02, 5.033, 12.904], [4.869, 7.239, 5.637], [3.746, 9.166, 11.222], [10.0, 7.893, 5.523], [8.78, 8.806, 6.105], [1.842, 0.259, 10.268], [7.026, 10.352, 8.96], [5.412, 4.464, 12.678], [8.512, 4.281, 15.585], [4.942, 8.45, 13.815], [1.794, 5.594, 9.452], [5.224, 0.85, 6.977], [3.758, 9.966, 8.662], [4.884, 5.656, 15.955], [1.357, 2.917, 10.384], [0.204, 5.249, 5.168], [0.657, 6.54, 7.406], [2.819, 9.492, 9.92], [5.748, 2.313, 6.456], [8.964, 0.215, 10.307], [1.248, 2.797, 16.391], [6.047, 0.907, 18.104], [7.912, 2.524, 23.827], [0.81, 7.604, 18.139], [7.549, 6.109, 18.395], [4.79, 4.289, 19.752], [4.694, 7.768, 19.595], [6.198, 9.558, 20.037], [3.446, 4.297, 17.839], [2.662, 6.028, 23.82], [10.084, 7.866, 19.727], [10.354, 2.527, 23.77], [0.352, 9.543, 16.411], [7.914, 6.022, 23.822], [2.655, 9.528, 23.824], [10.307, 7.779, 21.813], [9.058, 7.776, 23.399], [8.932, 2.368, 19.888], [6.471, 9.524, 22.299], [0.889, 4.283, 18.45], [9.059, 0.773, 23.402], [8.928, 6.178, 19.902], [7.585, 4.27, 22.01], [6.187, 5.982, 20.053], [8.645, 7.876, 17.995], [3.806, 0.775, 23.4], [5.058, 0.774, 21.815], [7.587, 0.771, 22.013], [2.048, 2.571, 18.412], [5.058, 7.773, 21.813], [3.806, 7.776, 23.396], [3.808, 4.276, 23.401], [10.08, 0.685, 19.734], [4.602, 1.027, 14.285], [3.48, 1.082, 17.847], [1.222, 6.028, 22.293], [7.367, 9.545, 18.351], [0.942, 2.472, 20.196], [6.472, 6.022, 22.298], [7.586, 7.775, 22.011], [5.058, 4.274, 21.816], [10.309, 0.775, 21.814], [0.897, 9.522, 20.133], [10.354, 6.028, 23.767], [2.065, 6.018, 18.368], [6.101, 7.77, 18.06], [3.615, 2.601, 19.866], [2.336, 7.779, 22.005], [2.337, 0.778, 22.008], [3.7, 9.55, 19.602], [6.471, 2.521, 22.3], [7.536, 2.474, 18.402], [1.219, 9.528, 22.294], [9.643, 9.198, 12.182], [4.7, 0.82, 19.671], [10.35, 9.528, 23.769], [1.222, 2.527, 22.296], [2.66, 2.528, 23.825], [3.593, 9.652, 16.035], [3.456, 7.537, 17.853], [8.832, 9.542, 19.85], [10.052, 4.252, 15.033], [5.096, 9.524, 23.767], [9.059, 4.272, 23.397], [5.102, 2.524, 23.773], [5.104, 6.028, 23.773], [7.907, 9.524, 23.832], [2.336, 4.277, 22.01], [3.622, 5.977, 19.845], [9.97, 4.285, 19.816], [10.308, 4.273, 21.811], [4.821, 0.731, 16.24], [2.187, 4.104, 14.358], [2.13, 9.516, 17.797], [3.846, 3.042, 13.658], [4.946, 7.846, 15.971], [5.693, 7.962, 12.034], [3.359, 9.992, 13.304], [10.02, 7.535, 16.162], [8.308, 5.651, 16.47], [2.843, 1.6, 12.291], [0.944, 6.088, 20.185], [6.397, 9.836, 16.133], [1.298, 5.702, 16.329], [7.547, 9.623, 14.331], [8.404, 8.158, 14.98], [10.128, 1.065, 16.196], [6.933, 6.611, 12.846], [4.725, 2.933, 15.928], [0.837, 0.944, 18.167], [8.639, 0.695, 17.929], [6.198, 2.583, 20.101]]}, "structure_after_r2SCAN": {"cell_angstrom": [10.5, 10.5, 29.0], "elements": "Si Si O O O O Si Si O Si Si Si O O Si O O O O O Si Si Si O Si Si O O Si Si O Si O O O O O Si Si O O O O O O O O O O O Si O Si O O O Si O O O Si O O O O O O O O Si Si O O O O O Hf Hf Hf O O O Hf O O O O O Hf O Hf O Hf O O O O Hf O O Hf O Hf Hf Hf O O Hf Hf O Hf O O O O O Hf O O O O O Hf Hf Hf O Hf O Hf O O O O O O Hf O O O O O Hf O Hf O Y Y Y Sc Y Y O O O O O Sc O Y O O O O O", "tags": "11101110100010000010101010011111000100001110011001001010010111100110010111211111121212222121212112221222111211222212111221212112221111222222112111111111111111111111", "positions_angstrom": [[1.514, 1.566, 11.178], [8.129, 1.033, 9.145], [5.671, 4.126, 10.059], [2.651, 1.291, 7.164], [4.817, 6.622, 10.78], [9.19, 0.496, 14.036], [4.806, 5.077, 11.037], [8.625, 1.405, 6.054], [7.468, 4.593, 14.18], [2.862, 2.906, 7.094], [1.826, 6.92, 8.447], [10.411, 3.842, 6.005], [3.344, 4.348, 11.114], [6.499, 3.457, 7.328], [7.624, 4.631, 7.372], [4.256, 3.054, 6.173], [7.015, 5.874, 6.548], [8.949, 10.359, 5.632], [7.08, 9.802, 12.054], [7.37, 8.236, 5.506], [10.342, 10.471, 12.967], [3.783, 0.12, 7.201], [2.329, 4.14, 9.833], [3.461, 9.398, 6.17], [8.39, 9.513, 11.142], [7.291, 8.768, 8.712], [8.755, 1.414, 7.698], [5.871, 4.502, 17.656], [4.678, 4.592, 16.482], [7.283, 3.958, 10.104], [1.215, 9.923, 13.569], [1.111, 4.545, 15.239], [2.096, 7.242, 5.301], [6.136, 8.044, 7.822], [7.091, 1.838, 5.568], [8.241, 4.602, 18.415], [9.135, 4.276, 6.917], [0.604, 6.722, 5.788], [6.324, 7.329, 6.359], [3.176, 3.6, 8.553], [8.312, 3.17, 16.215], [0.17, 1.287, 12.039], [7.631, 2.397, 9.843], [7.843, 4.937, 8.936], [9.776, 2.42, 5.423], [7.735, 8.268, 10.198], [1.793, 8.279, 9.362], [1.421, 3.504, 6.588], [3.222, 7.095, 7.624], [7.794, 4.444, 11.562], [3.409, 7.758, 6.146], [8.639, 8.682, 7.753], [6.996, 5.213, 12.777], [4.869, 7.239, 5.637], [3.7, 9.217, 11.199], [10.0, 7.893, 5.523], [8.78, 8.806, 6.105], [1.792, 0.286, 10.207], [7.026, 10.352, 8.96], [5.395, 4.672, 12.565], [8.54, 4.58, 15.396], [5.098, 8.735, 13.666], [1.787, 5.612, 9.447], [5.224, 0.85, 6.977], [3.758, 9.966, 8.662], [4.822, 5.938, 15.667], [1.319, 2.966, 10.322], [0.204, 5.249, 5.168], [0.657, 6.54, 7.406], [2.777, 9.515, 9.89], [5.748, 2.313, 6.456], [9.034, 0.205, 10.207], [1.222, 3.105, 16.093], [5.969, 1.259, 17.856], [7.826, 2.857, 23.537], [0.738, 7.897, 17.834], [7.505, 6.444, 18.149], [4.722, 4.603, 19.465], [4.613, 8.072, 19.327], [6.119, 9.885, 19.76], [3.38, 4.602, 17.549], [2.576, 6.362, 23.53], [10.019, 8.194, 19.432], [10.268, 2.86, 23.48], [0.246, 9.863, 16.2], [7.828, 6.356, 23.532], [2.57, 9.861, 23.534], [10.222, 8.113, 21.523], [8.973, 8.109, 23.11], [8.865, 2.678, 19.63], [6.386, 9.857, 22.009], [0.791, 4.601, 18.141], [8.974, 1.106, 23.112], [8.862, 6.52, 19.643], [7.499, 4.604, 21.72], [6.109, 6.299, 19.777], [8.586, 8.214, 17.738], [3.72, 1.108, 23.11], [4.972, 1.107, 21.525], [7.501, 1.105, 21.724], [1.976, 2.893, 18.127], [4.973, 8.106, 21.523], [3.72, 8.11, 23.107], [3.722, 4.609, 23.111], [10.003, 0.999, 19.448], [4.673, 1.252, 14.041], [3.391, 1.373, 17.575], [1.137, 6.362, 22.004], [7.302, 9.859, 18.087], [0.87, 2.814, 19.907], [6.386, 6.356, 22.008], [7.5, 8.108, 21.722], [4.972, 4.608, 21.527], [10.224, 1.108, 21.524], [0.832, 9.847, 19.827], [10.269, 6.361, 23.477], [1.991, 6.325, 18.069], [6.039, 8.063, 17.809], [3.539, 2.925, 19.58], [2.25, 8.113, 21.715], [2.251, 1.112, 21.718], [3.631, 9.861, 19.322], [6.385, 2.854, 22.01], [7.472, 2.788, 18.165], [1.134, 9.862, 22.004], [9.638, 9.226, 12.124], [4.614, 1.138, 19.399], [10.264, 9.862, 23.479], [1.137, 2.86, 22.006], [2.575, 2.861, 23.535], [3.532, 9.944, 15.722], [3.388, 7.855, 17.578], [8.76, 9.862, 19.599], [10.031, 4.552, 14.739], [5.011, 9.857, 23.477], [8.973, 4.606, 23.107], [5.017, 2.857, 23.483], [5.019, 6.361, 23.483], [7.822, 9.858, 23.542], [2.251, 4.61, 21.72], [3.543, 6.282, 19.557], [9.901, 4.608, 19.537], [10.223, 4.606, 21.521], [4.769, 1.028, 16.008], [2.162, 4.388, 14.048], [2.045, 9.828, 17.521], [3.793, 3.238, 13.416], [4.907, 8.105, 15.786], [5.666, 8.114, 11.851], [3.348, 10.159, 13.248], [9.949, 7.859, 15.869], [8.377, 5.942, 16.282], [2.764, 1.675, 12.21], [0.874, 6.406, 19.891], [6.326, 10.138, 15.981], [1.293, 5.99, 16.027], [7.346, 9.848, 14.141], [8.21, 8.4, 14.834], [10.04, 1.389, 15.944], [6.944, 6.782, 12.622], [4.641, 3.205, 15.661], [0.759, 1.282, 17.882], [8.566, 0.999, 17.679], [6.119, 2.917, 19.84]]}, "run_times": ["melt and quench of 2 cells with the learned potential PET-MAD, 64 runs (164 atoms): 2,374 to 6,176 s each on 4 vCPUs (AMD EPYC, Intel Xeon).", "r²SCAN relaxation, 128 runs (164 atoms): 116 to 1,543 s each on 16 vCPUs (AMD EPYC, Intel Xeon).", "HSE06 single point, 4 runs (164 atoms): 417 to 856 s each on 16 vCPUs (AMD EPYC, Intel Xeon)."]}